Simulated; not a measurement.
{"formula": "C10H7BrClNO", "space_group": "P-1", "property": "refractive index and optical absorption", "method": {"name": "r²SCAN+rVV10 by independent particles, moved to HSE06's gap, without excitons, local fields, phonons or spin–orbit coupling", "program": "dft", "known_error": "In our tests on three crystals of molecules or rare-gas atoms the refractive index was 6 to 9% too high, partly because their relaxed cells are denser than the measured ones."}, "notes": ["Local fields, which are strong in a molecule or a molecular ion, would lower the index most along its bonds, and can halve the birefringence, though they hardly changed a carbonate's.", "The onsets rest on HSE06's gap, which is too narrow in such crystals, and leave out excitons, which lower a real edge and so take back much of that error, or reverse it. In our two tests, that gap lay 0.3 and 0.4 eV above the measured edge of absorption.", "Coordinates of k are in the reciprocal axes of the conventional cell.", "The remaining notes are on the crystal's structure and ground state.", "In a crystal of molecules, the gap in r²SCAN+rVV10 was typically 35 to 45% narrower than by G₀W₀ in our tests."], "structure": {"cell": {"a": 5.487, "b": 7.25, "c": 12.217, "alpha": 89.72, "beta": 98.19, "gamma": 99.35}, "sites": [["C", "2i", 0.016, 0.2398, 0.0294], ["C", "2i", 0.0591, 0.142, 0.2194], ["C", "2i", 0.0855, 0.8555, 0.8833], ["C", "2i", 0.1335, 0.7587, 0.078], ["C", "2i", 0.1559, 0.6082, 0.355], ["C", "2i", 0.2093, 0.693, 0.2516], ["C", "2i", 0.2628, 0.332, 0.0462], ["C", "2i", 0.3052, 0.2334, 0.2338], ["C", "2i", 0.408, 0.3301, 0.1485], ["C", "2i", 0.4182, 0.7892, 0.2169], ["H", "2i", 0.0155, 0.932, 0.7123], ["H", "2i", 0.0367, 0.4724, 0.3446], ["H", "2i", 0.2759, 0.9298, 0.8977], ["H", "2i", 0.3262, 0.6008, 0.411], ["H", "2i", 0.3414, 0.4018, 0.978], ["H", "2i", 0.3997, 0.1719, 0.7352], ["H", "2i", 0.4, 0.5997, 0.8378], ["O", "2i", 0.0239, 0.6733, 0.1623], ["N", "2i", 0.3682, 0.8293, 0.1071], ["Br", "2i", 0.0365, 0.2426, 0.5597], ["Cl", "2i", 0.4939, 0.2236, 0.3598]], "relaxed_in": "r²SCAN+rVV10", "starting_structure": "a measured one from the Crystallography Open Database"}, "values": {"refractive_index_at_long_wavelengths": 1.9, "electronic_permittivity": 3.59, "refractive_index_at_589_nm": 1.99, "refractive_index_at_589_nm_by_polarisation": {"at 16° from b": 1.64, "at 24° from a": 1.95, "at 20° from c": 2.32}, "birefringence_at_long_wavelengths": 0.532, "birefringence_at_589_nm": 0.685, "abbe_number": 11, "onset_of_direct_absorption_at_1_per_μm_eV": 3.48, "onset_above_band_gap_eV": 0.04, "onset_of_direct_absorption_at_10_per_μm_eV": 3.55, "direct_absorption_at_589_nm_per_μm": 0, "efficiency_of_an_ideal_solar_cell_0.5_μm_thick_by_direct_absorption_percent": 1.3}, "ground_state": {"method": "r²SCAN+rVV10", "program": "dft", "energy_above_hull_meV_per_atom": 314, "magnetic_order": "none"}, "notes_on_the_results": {"notes": ["Every transition is moved up by 0.69 eV, which makes the least direct gap 3.48 eV, as in HSE06. The band gap in HSE06 is 3.45 eV, and without phonons nothing is absorbed between the two.", "The transition across r²SCAN+rVV10's least direct gap, at the zone-boundary point k = (0.5, −0.5, 0), is forbidden or nearly so: its Kane energy 2|p|²/m is under 0.01 eV. The first transition at that point whose mean Kane energy is 1 eV or more lies 0.24 eV higher. But absorption is strong just above that gap, so the transition across the least direct gap doesn't describe the edge.", "Some polarisation reaches 1 per μm at 3.48 eV, and each has done so by 4.22 eV. But they don't all reach it at once until 4.51 eV.", "Up to 10 eV, the mean ε₂, smoothed by 0.1 eV, has 5 peaks, of which the lowest in energy and the most prominent are 6.0 at 3.9 eV, 2.8 at 5.0 eV, 2.4 at 6.0 eV and 1.8 at 7.9 eV.", "The remaining notes are on the crystal's structure and ground state.", "Its volume ends 8% smaller than in the measured structure from which it began. The calculation leaves out thermal and zero-point expansion."]}, "run_times": {"this_property": ["HSE06 single point with band energies (42 atoms, 24 k-points, bands at 6 k-points): 27 s on 32 vCPUs (AMD EPYC).", "r²SCAN+rVV10 single point with independent-particle optics (42 atoms, 40 k-points, 20-point k-mesh for the optics, 182 bands, k·p interpolation between the k-points): 36 s on 16 vCPUs (AMD EPYC).", "r²SCAN+rVV10 single point with independent-particle optics (42 atoms, 40 k-points, 1 k-point for the optics, 62 empty bands): 26 s on 16 vCPUs (AMD EPYC).", "Together these used 31 vCPU-minutes."]}}